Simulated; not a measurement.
{"formula": "Ag3CrO4F", "space_group": "P-43m", "property": "orbital make-up of the electronic states", "method": {"name": "r²SCAN, with Löwdin's projections of the states", "program": "our DFT code", "known_error": "In our tests on 61 crystals, our DFT code and VASP agreed within 0.05 eV on a centre and 1 point on a share nine times in ten, but another choice of orbitals often changes a share by 10 to 60% of itself, and typically moves a centre by 0.1 eV, or by 0.3 for an early metal's d and 0.7 for a metal's p."}, "notes": ["Our DFT code projects the states on free atoms' orbitals, made orthogonal by Löwdin's method, and our own script averages over energy, so counts and shares are approximate.", "A shell's centre is the mean energy of the middle 80% of its filled states, over all its element's atoms, and its marks are the means around their 10% and 90% points. Its count includes its share of the bonds, so a formally empty shell has one too.", "What a shell has below the lowest energy that is counted, as in the 2s bands of N, O and F, is left out, so its count can be short.", "Energies are from the valence-band top, and states are counted down to −12 eV. A shell may have gaps between its marks, so its centre is a mean and needn't be a level. Weight in a distant band can pull a mark far out, and the centre too.", "The shares of the highest filled and the lowest empty state are means over any states that are degenerate with them. Those within 0.3 eV can differ, since a flatter band nearby can outweigh that state.", "The rest of the states lies in shells that aren't named, such as most elements' outer s, or in no orbital, as between the atoms. Most metals' empty p shells aren't projected on, so their neighbours' counts and shares take in part of that weight.", "The remaining notes are on the crystal's structure and ground state.", "The gap in r²SCAN is typically 20 to 30% too narrow, by our tests."], "structure": {"cell": {"a": 5.033}, "sites": [["Ag", "3c", 0, 0.5, 0.5], ["Cr", "1a", 0, 0, 0], ["O", "4e", 0.1896, 0.1896, 0.1896], ["F", "1b", 0.5, 0.5, 0.5]], "relaxed_in": "r²SCAN", "starting_structure": "a calculated one, made by putting other elements into a structure from the Materials Project or the Crystallography Open Database and relaxing it with the learned potential PET-OMat"}, "values": {"filled_shells": {"Ag 4d": {"electrons_per_atom": 9.9, "centre_eV": -1.73, "lower_mark_eV": -3.8, "upper_mark_eV": -0.7}, "Cr 3d": {"electrons_per_atom": 3.9, "centre_eV": -4.89, "lower_mark_eV": -5.7, "upper_mark_eV": -1.5}, "O 2p": {"electrons_per_atom": 4.8, "centre_eV": -3.9, "lower_mark_eV": -5.6, "upper_mark_eV": -0.9}, "F 2p": {"electrons_per_atom": 5.7, "centre_eV": -3.27, "lower_mark_eV": -5.0, "upper_mark_eV": -0.8}}, "shares_within_0.3_eV_of_the_valence_band_top_percent": {"Ag 4d": 55, "O 2p": 42, "F 2p": 2, "Cr 3d": 1, "the rest": 1}, "shares_within_0.3_eV_of_the_conduction_band_bottom_percent": {"Cr 3d": 49, "O 2p": 30, "Ag 4d": 4, "F 2p": 1, "the rest": 15}, "shares_of_the_highest_filled_state_percent": {"Ag 4d": 53, "O 2p": 47}, "shares_of_the_lowest_empty_state_percent": {"Cr 3d": 51, "O 2p": 26, "Ag 4d": 4, "the rest": 19}}, "ground_state": {"method": "r²SCAN", "program": "our DFT code", "energy_above_hull_meV_per_atom": 12, "magnetic_order": "none"}, "run_times": {"this_property": ["Our DFT code, r²SCAN single point with density of states (9 atoms, 5×5×5 k-mesh, 11×11×11 k-mesh for the density of states): 14 s on 4 vCPUs (AMD EPYC)."]}}